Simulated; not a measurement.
{"formula": "C9H7AgN2", "space_group": "P2_1", "property": "point defect", "of": {"defect": "S on N's site", "site": ["N", "2a", 0.0244, 0.5118, 0.2871]}, "method": {"name": "DD-RSH-CAM supercell at one k-point, with the atoms held where r²SCAN+rVV10 left them after a search in PBEsol, and corrected for its size", "program": "VASP 6.6.1, with our DFT code for the band gap and the permittivities, and pydefect 0.10.1 for the correction", "known_error": "Seventeen donors' levels were 0.19 eV from measured ones on average, but the six deeper than 0.1 eV were 0.4 off and the worst 1.7."}, "notes": ["Charges from +1 to −1 were calculated, in a supercell of 152 atoms whose images lie 11.8 Å apart. There, at one mean-value k-point, away from Γ, VASP relaxed 13 defect structures with PBEsol, and then, with r²SCAN+rVV10, the best at each charge that the defect held. A relaxation stops, often at its first step in the second functional, once it is predicted to gain under 4 meV more in the first or 8 meV in the second, and that gain is counted. One that runs out of steps may have up to 50 meV left. The size correction (after Kumagai and Oba) uses a static permittivity of 3.1 to 3.8 by axis. Of three sites it is on the one that is lowest at a charge of +1, by 0.08 and 0.16 eV in PBEsol. Its other charges were started only there, and on another site its levels may differ. Of the four sites that N has, only three were calculated.", "Only the nearest neighbours are listed, so longer bonds may be left out.", "The remaining notes are on the crystal's structure and ground state.", "The gap in r²SCAN+rVV10 is typically 20 to 30% too narrow, by our tests."], "caution": "Some of these results are doubtful; see the notes after them.", "values": {"host_band_gap_eV": 5.01, "stable_charges": [1, 0, -1], "transition_levels": [{"charges": "+1/0", "above_valence_band_eV": 2.68, "below_conduction_band_eV": 2.33}, {"charges": "0/-1", "above_valence_band_eV": 4.45, "below_conduction_band_eV": 0.55}]}, "structure": {"cell": {"a": 9.782, "b": 6.649, "c": 12.36, "beta": 102.23}, "sites": [["Ag", "2a", 0.0096, -0.0092, 0.3781], ["Ag", "2a", 0.0511, 0.0185, 0.8836], ["C", "2a", 0.013, 0.0152, 0.1258], ["C", "2a", 0.0429, 0.0083, 0.6285], ["C", "2a", 0.1378, 0.543, 0.9105], ["C", "2a", 0.1615, 0.4717, 0.3329], ["C", "2a", 0.1748, 0.4457, 0.445], ["C", "2a", 0.1925, 0.0442, 0.6396], ["C", "2a", 0.2141, 0.6477, 0.8444], ["C", "2a", 0.2097, 0.4721, 0.0135], ["C", "2a", 0.2205, 0.9902, 0.2301], ["C", "2a", 0.2327, 0.9841, 0.1214], ["C", "2a", 0.2621, 0.1852, 0.7159], ["C", "2a", 0.2685, 0.942, 0.5725], ["C", "2a", 0.3563, 0.6834, 0.8811], ["C", "2a", 0.3511, 0.5107, 0.0507], ["C", "2a", 0.4024, 0.2287, 0.7219], ["C", "2a", 0.409, 0.9852, 0.5789], ["C", "2a", 0.4255, 0.6172, 0.9852], ["C", "2a", 0.476, 0.1305, 0.6526], ["N", "2a", 0.0244, 0.5118, 0.2871], ["N", "2a", 0.0454, 0.4695, 0.4689], ["N", "2a", 0.082, 0.01, 0.2323], ["N", "2a", 0.1019, 0.0004, 0.056], ["H", "2a", 0.1612, 0.7026, 0.7637], ["H", "2a", 0.155, 0.3825, 0.0642], ["H", "2a", 0.2049, 0.2647, 0.7689], ["H", "2a", 0.2177, 0.8254, 0.5166], ["H", "2a", 0.2384, 0.4582, 0.2825], ["H", "2a", 0.2657, 0.4117, 0.5086], ["H", "2a", 0.3, 0.9835, 0.3053], ["H", "2a", 0.3243, 0.9696, 0.0865], ["H", "2a", 0.4117, 0.7657, 0.8279], ["H", "2a", 0.4036, 0.4568, 0.1315], ["H", "2a", 0.4538, 0.3408, 0.7803], ["H", "2a", 0.4148, 0.6656, 0.343], ["H", "2a", 0.4667, 0.904, 0.5267], ["H", "2a", 0.4642, 0.1489, -0.0152]], "relaxed_in": "r²SCAN+rVV10", "starting_structure": "a measured one from the Crystallography Open Database"}, "ground_state": {"method": "r²SCAN+rVV10", "program": "our DFT code", "energy_above_hull_meV_per_atom": 214, "magnetic_order": "none"}, "notes_on_the_results": {"notes": ["VASP then ran DD-RSH-CAM on three of the defect's structures and on the perfect cell, with the atoms held. Those are the states that were stable in r²SCAN or might become so, and the hybrid hasn't tested any other charge. The valence-band top is the perfect cell's highest level, moved by r²SCAN's step from its k-point to the true top, and the gap of 5.0 eV is DD-RSH-CAM's by our DFT code. DD-RSH-CAM's share of exact exchange falls from 100% at short range to 31% at long range, which is the inverse of the crystal's electronic permittivity, and is half way between at 0.4 Å.", "As the Fermi level rises through the gap, the defect's charge goes from +1 to 0, then −1. (+1/0) lies 2.68 eV above the valence-band top and 2.33 eV below the conduction-band bottom. (0/−1) lies 4.45 eV above the valence-band top and 0.55 eV below the conduction-band bottom.", "Counting from the valence-band top, the study from r²SCAN+rVV10's energies, in HSE06's gap of 3.8 eV, has (+1/0) at 1.88 eV; (0/−1) at 3.43 eV. That puts (+1/0) 1.89 eV and (0/−1) 0.35 eV below HSE06's conduction-band bottom.", "At a charge of +1, it has 2 C at 1.71 Å, where N had 2 C at 1.36 Å, and lies 0.5 Å off the site, and one Ag atom has moved 0.9 Å away from the defect's site. At a charge of 0, with one unpaired electron and 67% of the atoms' spin on five C and one N, it has 2 C at 1.74 Å, where N had 2 C at 1.36 Å, and lies 0.6 Å off the site. At a charge of −1, it has 2 C at 1.75 to 1.78 Å, where N had 2 C at 1.36 Å, and lies 0.7 Å off the site.", "At a charge of −1, DD-RSH-CAM leaves a force of 1.9 eV/Å, net of any in the perfect cell, on an atom, so that state might gain up to some tenths of an eV by relaxing.", "The remaining notes are on the crystal's structure and ground state.", "Its volume ends 9% smaller than in the measured structure from which it began. The calculation leaves out thermal and zero-point expansion."]}, "run_times": {"this_property": ["Our DFT code, r²SCAN DFPT permittivity and Born charges with their ground state (76 atoms, 18 k-points, further k-points of its own for the field's response): 35 s on 16 vCPUs (AMD EPYC).", "Our DFT code, RPA@r²SCAN dielectric matrix at one q-point with its ground state (76 atoms, 2 k-points, 3,278 empty bands, 100 eV screening cutoff): 13 min on 16 vCPUs (Intel Xeon).", "Our DFT code, DD-RSH-CAM single point (76 atoms, 8 k-points): 4.6 min on 32 vCPUs (Intel Xeon).", "Our DFT code, DD-RSH-CAM's screened stand-in single point with band energies (76 atoms, 8 k-points, bands at 2 k-points): 5.7 min on 32 vCPUs (Intel Xeon).", "Our DFT code, r²SCAN single point, 2 runs (76 atoms): 14 s (18 k-points) and 25 s (48 k-points) on 16 vCPUs (AMD EPYC).", "Our DFT code, r²SCAN single point with band energies, 4 runs (76 atoms): from 16 s (30 k-points, bands at 4 k-points) to 39 s (18 k-points, bands at 38 k-points) on 16 vCPUs (AMD EPYC), summing to 1.9 min.", "Our DFT code, HSE06 single point with band energies (76 atoms, 8 k-points, bands at 2 k-points): 4.2 min on 32 vCPUs (AMD EPYC).", "Our DFT code, r²SCAN DFPT Γ-point phonons, permittivity and Born charges with their ground state (76 atoms, 18 k-points, further k-points of its own for the field's response): 7.0 min on 16 vCPUs (AMD EPYC).", "pydefect, finite-size charge corrections, 14 runs: 2 to 4 s each on 4 vCPUs (AMD EPYC), summing to 42 s.", "Its runs, timed or not, include those on the perfect crystal, and the semilocal search for the defect's structures."]}}